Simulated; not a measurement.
{"formula": "Cs3MoS3", "space_group": "C2/m", "property": "electric field gradients and quadrupole couplings", "method": {"name": "r²SCAN+rVV10", "program": "dft", "known_error": "In our tests on 74 crystals, 83 quadrupole couplings of various elements lay typically 10% from the measured ones, and within 25% four times in five, though small ones can be far off."}, "notes": ["The gradients are for atoms at rest. Vzz is the tensor's principal value of largest size. A coupling is the size of eQVzz/h, for the isotope's tabulated quadrupole moment Q (Stone, IAEA, INDC(NDS)-0833, 2021). A site's number counts its element's sites in the structure's order.", "The remaining notes are on the crystal's structure and ground state.", "The gap in r²SCAN+rVV10 is typically 20 to 30% too narrow, by our tests."], "caution": "Some of these results are doubtful; see the notes after them.", "values": {"sites": {"Cs1": {"Vzz_1e21_V_per_m2": -14.9, "asymmetry": 0.81, "isotope": "133Cs", "quadrupole_coupling_size_MHz": 1.24, "highest_NQR_line_MHz": 0.247}, "Cs2": {"Vzz_1e21_V_per_m2": -5.93, "asymmetry": 0.75, "isotope": "133Cs", "quadrupole_coupling_size_MHz": 0.491, "highest_NQR_line_MHz": 0.099}, "Cs3": {"Vzz_1e21_V_per_m2": -9.49, "asymmetry": 0.96, "isotope": "133Cs", "quadrupole_coupling_size_MHz": 0.787, "highest_NQR_line_MHz": 0.152}, "Mo": {"Vzz_1e21_V_per_m2": -2.23, "asymmetry": 0.46, "isotope": "95Mo", "quadrupole_coupling_size_MHz": 1.19, "highest_NQR_line_MHz": 0.343}, "S1": {"Vzz_1e21_V_per_m2": -5.79, "asymmetry": 0.38, "Vzz_axis": "at 72° to its shortest bond (to Mo)", "isotope": "33S", "quadrupole_coupling_size_MHz": 9.72, "highest_NQR_line_MHz": 4.97}, "S2": {"Vzz_1e21_V_per_m2": -6.51, "asymmetry": 0.2, "Vzz_axis": "at 74° to its shortest bond (to Mo)", "isotope": "33S", "quadrupole_coupling_size_MHz": 10.9, "highest_NQR_line_MHz": 5.5}}}, "structure": {"cell": {"a": 9.429, "b": 13.556, "c": 8.555, "beta": 117.02}, "sites": [["Cs", "4e", 0.25, 0.25, 0], ["Cs", "4h", 0, 0.1677, 0.5], ["Cs", "4i", 0.2684, 0, 0.3163], ["Mo", "4i", 0.3976, 0, 0.8605], ["S", "4i", 0.1576, 0, 0.8725], ["S", "8j", 0.0854, 0.3603, 0.2843]], "relaxed_in": "r²SCAN+rVV10", "starting_structure": "a guess, made by putting other elements into another crystal's structure, and relaxing or resizing it with learned potentials"}, "ground_state": {"method": "r²SCAN+rVV10", "program": "dft", "energy_above_hull_meV_per_atom": 0, "magnetic_order": "none"}, "notes_on_the_results": {"notes": ["By Löwdin's projections, S1's p orbital along the axis of Vzz holds 1.66 electrons, and the two across it 1.50 each on average; S2's p orbital along the axis of Vzz holds 1.66 electrons, and the two across it 1.50 each on average. These counts move charge from anions to cations, so they compare only between sites with like neighbours, and to about 0.03 electron. In our tests an imbalance of under 0.2 electron followed the gradient poorly.", "Where the asymmetry is near 1, Vzz's sign and axis say little."]}, "run_times": {"this_property": ["r²SCAN+rVV10 single point with electric field gradients (14 atoms, 84 k-points): 20 s on 16 vCPUs (Intel Xeon).", "r²SCAN+rVV10 single point (14 atoms, 84 k-points): 13 s on 16 vCPUs (AMD EPYC).", "Together these used 8.8 vCPU-minutes."]}}